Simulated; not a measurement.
{"formula": "PdAu2Zn", "space_group": "P4/mmm", "property": "plasma frequency and Fermi velocity", "method": {"name": "r²SCAN", "program": "The DFT code and BoltzTraP2 26.3.1", "known_error": "In our tests on 28 metals, its plasma frequencies missed the measured ones by 13% in the median and were mostly too high, most of all in the magnets Fe and FeSn, at 1.7 and 2.6 times the measured."}, "notes": ["BoltzTraP2 interpolated the bands from 720 irreducible k-points. The sums over the Fermi surface are at 300 K, without spin–orbit coupling. The plasma frequency is Drude's, unscreened. All electrons are taken to have one mean free path λ, which isn't calculated. Correlations that make electrons heavier are left out."], "structure": {"cell": {"a": 3.96, "c": 4.032}, "sites": [["Pd", "1a", 0, 0, 0], ["Au", "2e", 0, 0.5, 0.5], ["Zn", "1c", 0.5, 0.5, 0]], "relaxed_in": "r²SCAN", "starting_structure": "a calculated one from the Alexandria database"}, "values": {"plasma_frequency_eV": 5.09, "rms_fermi_velocity_1e5_m_per_s": 9.37, "resistivity_times_mean_free_path_1e-16_ohm_m2": 19.0, "lowest_plasma_frequency_eV": 3.92, "highest_plasma_frequency_eV": 5.58, "resistivity_times_mean_free_path_along_best_axis_1e-16_ohm_m2": 16.0, "resistivity_times_mean_free_path_along_worst_axis_1e-16_ohm_m2": 30.6}, "ground_state": {"method": "r²SCAN", "program": "dft", "energy_above_hull_meV_per_atom": 0, "magnetic_order": "none"}, "notes_on_the_results": {"notes": ["The plasma frequency is 5.58 eV in the ab plane and 3.92 along c, with a root mean square of 5.09. On their own k-mesh, these sums have 0.18 states per eV and atom at the Fermi level.", "The resistivity times λ is 16.0 × 10⁻¹⁶ Ω m² in the ab plane and 30.6 along c, with a harmonic mean of 19.0."]}, "run_times": {"this_property": ["r²SCAN single point with band energies, 5 runs (4 atoms, 686 k-points): from 10 s (bands at 120 k-points) to 17 s (bands at 720 k-points) on 4 vCPUs (AMD EPYC), summing to 69 s.", "BoltzTraP2, band interpolation and Boltzmann transport, 3 runs (4 atoms, 3 bands): from 9 s (292 irreducible k-points) to 11 s (720 irreducible k-points) on 4 vCPUs (AMD EPYC), summing to 30 s.", "Together these used 6.6 vCPU-minutes."]}}